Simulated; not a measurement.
{"formula": "Rb2AuSbS4", "space_group": "Pbcm", "property": "orbital make-up of the electronic states", "method": {"name": "r²SCAN+rVV10, with Löwdin's projections of the states", "program": "our DFT code", "known_error": "In our tests on 61 crystals, our DFT code and VASP agreed within 0.05 eV on a centre and 1 point on a share nine times in ten, but another choice of orbitals often changes a share by 10 to 60% of itself, and typically moves a centre by 0.1 eV, or by 0.3 for an early metal's d and 0.7 for a metal's p."}, "notes": ["Our DFT code projects the states on free atoms' orbitals, made orthogonal by Löwdin's method, and our own script averages over energy, so counts and shares are approximate.", "A shell's centre is the mean energy of the middle 80% of its filled states, over all its element's atoms, and its marks are the means around their 10% and 90% points. Its count includes its share of the bonds, so a formally empty shell has one too.", "Energies are from the valence-band top, and states are counted down to −12 eV, or −17 for Rb 4p, Sb 5s, Sb 5p and S 3p. A shell may have gaps between its marks, so its centre is a mean and needn't be a level. Weight in a distant band can pull a mark far out, and the centre too.", "The shares of the highest filled and the lowest empty state are means over any states that are degenerate with them. Those within 0.3 eV can differ, since a flatter band nearby can outweigh that state.", "The rest of the states lies in shells that aren't named, such as most elements' outer s, or in no orbital, as between the atoms. Most metals' empty p shells aren't projected on, so their neighbours' counts and shares take in part of that weight.", "These states are calculated without spin–orbit coupling, which would split Au 5d, Rb 4p and Sb 5p.", "The remaining notes are on the crystal's structure and ground state.", "The gap in r²SCAN+rVV10 is typically 20 to 30% too narrow, by our tests."], "structure": {"cell": {"a": 6.699, "b": 20.055, "c": 7.159}, "sites": [["Rb", "4d", 0.0959, 0.17, 0.25], ["Rb", "4d", 0.3014, 0.488, 0.25], ["Au", "4c", 0.6019, 0.25, 0], ["Sb", "4d", 0.2058, 0.8902, 0.25], ["S", "4d", 0.0997, 0.3373, 0.25], ["S", "4d", 0.1962, 0.0058, 0.25], ["S", "8e", 0.3957, 0.636, 0.0214]], "relaxed_in": "r²SCAN+rVV10", "starting_structure": "a calculated one from the Materials Project"}, "values": {"filled_shells": {"Rb 4p": {"electrons_per_atom": 6.0, "centre_eV": -10.13, "lower_mark_eV": -10.4, "upper_mark_eV": -9.9}, "Au 5d": {"electrons_per_atom": 9.6, "centre_eV": -2.83, "lower_mark_eV": -4.6, "upper_mark_eV": -1.3}, "Sb 5s": {"electrons_per_atom": 1.3, "centre_eV": -10.61, "lower_mark_eV": -14.1, "upper_mark_eV": -7.0}, "Sb 5p": {"electrons_per_atom": 2.5, "centre_eV": null, "lower_mark_eV": null, "upper_mark_eV": -2.5}, "S 3p": {"electrons_per_atom": 4.8, "centre_eV": -1.95, "lower_mark_eV": -5.1, "upper_mark_eV": -0.6}}, "shares_within_0.3_eV_of_the_valence_band_top_percent": {"S 3p": 82, "Au 5d": 14, "Sb 5p": 1, "the rest": 3}, "shares_within_0.3_eV_of_the_conduction_band_bottom_percent": {"S 3p": 52, "Sb 5s": 26, "Sb 5p": 2, "Au 5d": 1, "the rest": 18}, "shares_of_the_highest_filled_state_percent": {"S 3p": 80, "Au 5d": 15, "Sb 5p": 1, "the rest": 4}, "shares_of_the_lowest_empty_state_percent": {"S 3p": 51, "Sb 5s": 27, "Sb 5p": 2, "Au 5d": 1, "the rest": 19}}, "ground_state": {"method": "r²SCAN+rVV10", "program": "our DFT code", "energy_above_hull_meV_per_atom": 10, "magnetic_order": "none"}, "notes_on_the_results": {"notes": ["Part of Sb 5p lies far down, among the s bands, which pull its lower mark down to −12.4 eV, and can pull its centre too, which comes out at −5.91 eV, so neither is given as a value.", "The highest energy at which Rb 4p holds most of the states is −9.75 eV, and the next band begins 1.65 eV above that."]}, "run_times": {"this_property": ["Our DFT code, r²SCAN+rVV10 single point with density of states (32 atoms, 48 k-points, 216-point k-mesh for the density of states): 1.7 min on 16 vCPUs (AMD EPYC)."]}}